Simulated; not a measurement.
{"formula": "NaCeBe2H8", "space_group": "R-3", "property": "band gap", "method": {"name": "HSE06, without phonons or spin–orbit coupling", "program": "dft", "known_error": "We have no test on such magnets, and in our tests on 44 magnetic insulators of 3d metals HSE06 missed the measured gap by 0.7 eV on average."}, "notes": ["The remaining notes are on the crystal's structure and ground state.", "r²SCAN leaves the 4f electron of trivalent Ce at the Fermi level, which can make an insulator a metal. A partly filled 4f shell has several states in r²SCAN, and a calculation can end in one that is up to 0.1 eV per atom above the lowest.", "r²SCAN can choose the wrong magnetic order, or give one to a crystal that really has none."], "caution": "The crystal's structure or ground state is in some doubt; see the notes after the results.", "structure": {"cell": {"a": 4.519, "c": 20.007}, "sites": [["Na", "3a", 0, 0, 0], ["Ce", "3b", 0, 0, 0.5], ["Be", "6c", 0, 0, 0.2447], ["H", "6c", 0, 0, 0.1705], ["H", "18f", 0, 0.416, 0.0707]], "relaxed_in": "r²SCAN", "starting_structure": "a calculated one from the Alexandria database"}, "values": {"band_gap_eV": 3.42, "gap_type": "direct", "valence_top_at": "Γ", "conduction_bottom_at": "Γ", "least_direct_gap_eV": 3.42}, "ground_state": {"method": "r²SCAN", "program": "dft", "energy_above_hull_meV_per_atom": 0, "band_gap_eV": 0.91, "magnetic_order": "ferromagnetic", "kind_of_order_is_decided_in_this_method": false}, "notes_on_the_results": {"notes": ["Both edges belong to the majority spin.", "The remaining notes are on the crystal's structure and ground state.", "The magnetic order is undecided, since the lowest states are too close to rank with confidence."]}, "run_times": {"this_property": ["HSE06 single point with band energies (12 atoms, 64 k-points, bands at 2 k-points, spin-polarised): 72 s on 16 vCPUs (Intel Xeon)."]}}